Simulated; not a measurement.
{"formula": "Np2N", "space_group": "P-3m1", "property": "relaxed structure and formation energy", "method": {"name": "r²SCAN", "program": "dft", "known_error": "On compounds of Pa to Cm in our tests, with or without rVV10, it missed over 50 measured formation enthalpies by 0.07 to 0.08 eV per atom and 147 volumes by 2.2% on average."}, "notes": ["A learned potential took the relaxation's first steps, and DFT finished it. No distortion of lower symmetry was looked for, except any that an order of spins or orbitals brings, so the crystal may be unstable against one.", "The values with spin–orbit coupling rest on a further run, with no atom moved and the spins started along c. All the others leave it out. With Pa to Cm we haven't tested the coupling's effect on the formation energy against measurement, and it can differ much between functionals and between programs.", "The hull is built from a list of measured and predicted phases of these elements, in the same method. Most of those were relaxed by a learned potential and then loosely by DFT, which in a few left the potential's cell as it was.", "In our tests the cohesive energies of Th to Cm missed by up to 1 eV per atom.", "The states at the Fermi level are averaged over about 0.1 eV.", "The formation energy is relative to α-Np and N₂ molecules.", "Our list of phases has no other structure of this formula, so none was compared.", "A partly filled 5f shell has several states in r²SCAN, and a calculation can end in one that is up to 0.1 eV per atom above the lowest, with another gap and another ranking of the magnetic orders. In our tests, r²SCAN's volumes for metals with moments on uranium, plutonium or americium ran from 6% too small to 15% too large.", "The moments on neptunium are the spins alone, without the orbital moment, which opposes the spin and is usually as large or larger. The real moments on neptunium, and their order, may be quite different, and in many such metals they vanish.", "Neptunium has no stable isotope, so this crystal is radioactive.", "DFT can miss strong correlation in the 5f bands of neptunium, so the real states at the Fermi level may be quite different."], "caution": "Some of these results are doubtful; see the notes after them.", "values": {"formation_energy_eV_per_atom": -1.028, "energy_above_hull_meV_per_atom": 9, "cohesive_energy_eV_per_atom": 5.53, "band_gap_eV": 0.0, "states_at_fermi_level_per_eV_per_atom": 1.06, "unenhanced_sommerfeld_coefficient_mJ_per_K2_per_mol_of_atoms": 2.5, "density_g_per_cm3": 18.72, "volume_Å3_per_atom": 14.43, "magnetic_order": "antiferromagnetic", "kind_of_order_is_decided_in_this_method": true, "net_moment_μB_per_formula_unit": 0.0, "formation_energy_with_spin_orbit_eV_per_atom": -1.02, "band_gap_with_spin_orbit_eV": 0.0, "states_at_fermi_level_with_spin_orbit_per_eV_per_atom": 1.13, "dimensions_of_bonding": 3, "is_polar": false, "nearest_neighbours_Å": {"Np–Np": 2.43, "Np–N": 2.44}, "neighbours": {"Np": "12 Np (3 at 2.43, 6 at 3.38 and 3 at 3.52 Å) and 3 N at 2.44 Å", "N": "6 Np at 2.44 Å [NNp₆ octahedron]"}, "lowest_mixture_of_other_formulas": [{"formula": "NpN", "space_group": "Fm-3m", "share_of_atoms": 0.667, "formation_energy_eV_per_atom": -1.555, "structure_is_from": "the Materials Project"}, {"formula": "Np", "share_of_atoms": 0.333}], "energy_above_that_mixture_meV_per_atom": 9}, "structure": {"cell": {"a": 3.378, "c": 4.383}, "sites": [["Np", "2d", "1/3", "2/3", 0.3344], ["N", "1a", 0, 0, 0]], "relaxed_in": "r²SCAN", "before_relaxation": {"source": "a guess, made by putting other elements into another crystal's structure, and relaxing or resizing it with learned potentials", "space_group": "P-3m1", "cell": {"a": 3.349, "c": 4.433}, "sites": [["Np", "2d", "1/3", "2/3", 0.3283], ["N", "1a", 0, 0, 0]]}}, "notes_on_the_results": {"notes": ["Through its 3 N, Np shares edges with 3 Np, and corners with 9 Np (Np–N–Np 88 to 180°).", "The relaxed crystal is itself among the listed phases, one built by analogy with a form of UNpN.", "Only some starts reach its moments, and DFT often gives such a metal moments that the real one lacks, so this one's may not be real.", "The moments vanish in a run with spin–orbit coupling, so the magnetic order that is given may exist only without it."]}, "run_times": {"relaxation_and_ground_state": ["The learned potential PET-OMat, first guess at the structure, which DFT may not use (3 atoms): 8 s on 4 vCPUs (Intel Xeon).", "r²SCAN single point, 16 runs: from 9 s (3 atoms, 864 k-points, light settings) to 1.9 min (6 atoms, 432 k-points, spin-polarised, light settings) on 4 vCPUs (Intel Xeon), summing to 15 min.", "r²SCAN single point, 7 runs (6 atoms, spin-polarised): from 13 s to 57 s (both of those: 432 k-points, light settings) on 16 vCPUs, summing to 4.0 min.", "r²SCAN relaxation, 3 runs (3 atoms, 972 k-points, 7 steps): from 43 s to 2.4 min (spin-polarised) on 4 vCPUs (Intel Xeon), summing to 5.5 min.", "r²SCAN relaxation, 3 runs: from 39 s (3 atoms, 6,174 k-points, 5 steps) to 64 s (3 atoms, 6,000 k-points, 7 steps) on 16 vCPUs (Intel Xeon), summing to 2.5 min.", "r²SCAN single point with band energies (6 atoms, 3,087 k-points, bands at 316 k-points, spin-polarised): 54 s on 16 vCPUs (Intel Xeon).", "r²SCAN single point with density of states (6 atoms, 243 k-points, 1,944-point k-mesh for the density of states, spin-polarised): 14 s on 16 vCPUs (Intel Xeon).", "r²SCAN+SOC single point with density of states, 3 runs (6 atoms, 243 k-points, 1,944-point k-mesh for the density of states): 2.4 to 3.7 min each on 16 vCPUs (Intel Xeon), summing to 8.4 min.", "Together these used 5.6 vCPU-hours."]}}